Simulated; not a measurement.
{"formula": "Rb3CaCe3Se8", "space_group": "R-3m", "property": "a calculation that gave no result", "of": {"calculation": "magnetocrystalline anisotropy", "settings": {"functional": "r2SCAN", "self-consistent": false}}, "method": {"name": "magnetocrystalline anisotropy, for the crystal as relaxed in r²SCAN+rVV10", "program": "dft"}, "notes": ["The remaining notes are on the crystal's structure and ground state.", "r²SCAN leaves the 4f electron of trivalent Ce at the Fermi level, which can make an insulator a metal. A partly filled 4f shell has several states in r²SCAN, and a calculation can end in one that is up to 0.1 eV per atom above the lowest.", "r²SCAN+rVV10 can give a metal moments that are too large, or that the real one lacks, and can choose the wrong order."], "caution": "The crystal's structure or ground state is in some doubt; see the notes after the results.", "structure": {"cell": {"a": 8.531, "c": 23.749}, "sites": [["Rb", "9d", 0.5, 0, 0.5], ["Ca", "3a", 0, 0, 0], ["Ce", "9e", 0.5, 0, 0], ["Se", "6c", 0, 0, 0.2665], ["Se", "18h", 0.1617, 0.8383, 0.6016]], "relaxed_in": "r²SCAN+rVV10", "starting_structure": "a calculated one from the Alexandria database"}, "ground_state": {"method": "r²SCAN+rVV10", "program": "dft", "energy_above_hull_meV_per_atom": 55, "magnetic_order": "ferromagnetic", "kind_of_order_is_decided_in_this_method": false}, "notes_on_the_results": {"notes": ["The anisotropy is not settled, since the spins' response to spin–orbit coupling could not be solved.", "The remaining notes are on the crystal's structure and ground state.", "The magnetic order is undecided, since the lowest states are too close to rank with confidence.", "The ground state's Fermi level lies less than 0.1 eV above a gap of about 0.7 eV, with 1 electron between them for every 15 atoms, and less than 0.1 eV below a gap of about 0.4 eV, with 2 holes between them for every 15 atoms."]}, "run_times": {"this_calculation": ["r²SCAN single point with force-theorem magnetic anisotropy, stopped by an error (15 atoms, 108 k-points, spin-polarised): 1.7 min on 16 vCPUs (Intel Xeon)."]}}